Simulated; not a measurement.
{"formula": "TiNb2In", "space_group": "P4/mmm", "property": "relaxed structure and formation energy", "method": {"name": "r²SCAN", "program": "dft", "known_error": "On alloys and other crystals with few anions or none in our tests, it missed measured formation enthalpies by 0.05 eV per atom and volumes by 1.5% on average. Its competing phases and elements may have used any of our builds. Put on one zero, their energies agreed within 0.13 meV per atom in nine of ten, but about one magnetic run in fifty ended in another state."}, "notes": ["A learned potential took the relaxation's first steps, and DFT finished it. No distortion of lower symmetry was looked for, except any that an order of spins or orbitals brings, so the crystal may be unstable against one.", "The hull is built from a list of measured and predicted phases of these elements, in the same method. Most of those were relaxed by a learned potential and then loosely by DFT, which in a few left the potential's cell as it was.", "In our tests the cohesive energies of 22 transition metals missed by 0.4 eV per atom on average, and a compound carries its elements' errors in proportion.", "The states at the Fermi level are averaged over about 0.1 eV.", "The formation energy is relative to ω-Ti (lower in r²SCAN than its usual form), bcc Nb and tetragonal In.", "Our list of phases has no other structure of this formula, so none was compared."], "caution": "Some of these results are doubtful; see the notes after them.", "values": {"formation_energy_eV_per_atom": -0.118, "energy_above_hull_meV_per_atom": 27, "cohesive_energy_eV_per_atom": 5.1, "band_gap_eV": 0.0, "states_at_fermi_level_per_eV_per_atom": 1.06, "unenhanced_sommerfeld_coefficient_mJ_per_K2_per_mol_of_atoms": 2.51, "density_g_per_cm3": 7.89, "volume_Å3_per_atom": 18.33, "magnetic_order": "none", "dimensions_of_bonding": 3, "is_polar": false, "nearest_neighbours_Å": {"Nb–Nb": 2.83, "Ti–In": 2.83}, "neighbours": {"Ti": "4 In at 2.83 Å and 8 Nb at 3.04 Å [cuboctahedron]", "Nb": "4 Nb at 2.83 Å, 4 Ti at 3.04 Å and 4 In at 3.04 Å [cuboctahedron]", "In": "4 Ti at 2.83 Å and 8 Nb at 3.04 Å [cuboctahedron]"}, "lowest_mixture_of_other_formulas": [{"formula": "TiNbIn", "space_group": "P6_3/mmc", "share_of_atoms": 0.75, "formation_energy_eV_per_atom": -0.193, "structure_is_by_analogy": true}, {"formula": "Nb", "share_of_atoms": 0.25}], "energy_above_that_mixture_meV_per_atom": 27}, "structure": {"cell": {"a": 4.001, "c": 4.58}, "sites": [["Ti", "1a", 0, 0, 0], ["Nb", "2e", 0, 0.5, 0.5], ["In", "1c", 0.5, 0.5, 0]], "relaxed_in": "r²SCAN", "before_relaxation": {"source": "a calculated one from the Alexandria database", "space_group": "P4/mmm", "cell": {"a": 4.023, "c": 4.584}, "sites": [["Ti", "1a", 0, 0, 0], ["Nb", "2e", 0, 0.5, 0.5], ["In", "1c", 0.5, 0.5, 0]]}}, "notes_on_the_results": {"notes": ["In a separate calculation of its elastic constants at 0 K, a strain lowered the structure's energy, so it came out mechanically unstable. These values are for it undistorted.", "No lower state came from starting with parallel or opposed spins."]}, "run_times": {"relaxation_and_ground_state": ["The learned potential PET-MAD, first guess at the structure, which DFT may not use (4 atoms): 10 s on 4 vCPUs (Intel Xeon).", "r²SCAN single point, 16 runs: from 6 s (4 atoms, 490 k-points, light settings) to 23 s (8 atoms, 250 k-points, spin-polarised, light settings) on 4 vCPUs (AMD EPYC), summing to 3.2 min.", "r²SCAN relaxation (4 atoms, 490 k-points, 6 steps): 12 s on 4 vCPUs (AMD EPYC).", "r²SCAN relaxation (4 atoms, 2,880 k-points, 4 steps): 10 s on 16 vCPUs (AMD EPYC).", "r²SCAN single point with band energies (4 atoms, 588 k-points, bands at 250 k-points): 12 s on 4 vCPUs (AMD EPYC).", "Together these used 18 vCPU-minutes."]}}